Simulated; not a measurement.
{"material": "amorphous SiZnO₃ on 4H-SiC", "family": "amorphous insulators on GaN and silicon carbide", "design": {"channel": "4H-SiC", "host": "Si", "guest": "Zn", "share": 0.5, "nitrogen": 0}, "what": "one periodic stack of amorphous SiZnO₃ and 4H-SiC(0001), with two interfaces", "formula": "Zn23C120H24O81Si143", "method": "Quenched from the melt with the learned potential PET-MAD, and partly relaxed in r²SCAN with the channel's inner planes held. The barriers use this stack's line-up, HSE06 edges for the channel, and dielectric-dependent PBE0 edges for the vibrating glass. The channel is two mirrored halves, whose backs are capped with hydrogen and face each other across a gap.", "check_against_measurements": {"summary": "Barriers for holes were compared with 18 photoemission values from three groups, mostly of simple oxides on GaN. A change of insulator within one group's values was 0.63 eV off, against 1.03 eV for predicting no change, but among the metal oxides alone it was hardly better than predicting no change. Barriers for electrons failed the same check (1.6 eV off, no better than no change), and oxynitrides, the interface's own dipole and the other properties are unchecked.", "properties": {"barrier for holes": {"bar": "missed, with an error in a change of 0.63 eV, where 0.5 was allowed and predicting no change gives 1.03", "least_change_taken_as_resolved": "0.65 eV"}}, "failed": {"barrier for electrons": "an error in a change of 1.63 eV, against a bar of 0.50 and 1.60 for predicting no change"}}, "known_limit": "Against 12 measured cases on GaN and SiC, ten of this method's conduction edges were within about 0.8 eV, as often high as low. MgO's was about 3 eV too low, and that of an oxide of Al and Ti 1.5 eV too high. So a change in the barrier for electrons between insulators was no better than predicting none.", "caveats": ["By our own rule, a cell is partly crystallised if its cations' strongest Bragg peak is over half a perfect crystal's. Glassy ones have 0.15 to 0.4 of it, and some lie between.", "The hybrid's gaps of these glasses can miss those of real films by about 2 eV either way. Silica's is 9.9 eV against a measured 8.9 (Afanas'ev and Stesmans, 2000), and MgO's barriers on GaN are 2.3 eV for holes and 0.1 for electrons, against a measured 1.2 and 2.8 (Supardan and colleagues, 2019)."], "against_photoemission": "This very pair wasn't compared. In the check's SiO₂ on 4H-SiC, the insulator's conduction edge over the channel's valence edge is 0.13 eV above one group's measured value, and the barrier for holes is 0.88 eV above one group's measured value. This design may miss by another amount.", "quench_ps": 13.8, "partly_crystallised": false, "strongest_bragg_peak_of_the_cations": 0.256, "barriers_ev": {"electrons": 0.292, "holes": 2.975}, "r2scan_gap_at_one_k_point_ev": 2.531, "largest_force_left_ev_angstrom": 0.287, "structure_from_learned_potential": {"lattice_angstrom": [[9.228, 5.328, 0.0], [-9.228, 5.328, 0.0], [0.0, 0.0, 47.405]], "sites_fractional": [["Si", 0.9974, 0.498, 0.5787], ["Si", 0.1689, 0.843, 0.5788], ["Si", 0.9908, 0.9959, 0.5797], ["Si", 0.1728, 0.3421, 0.5796], ["Si", 0.3362, 0.6705, 0.5773], ["Si", 0.3351, 0.1664, 0.5772], ["Si", 0.5037, 0.4988, 0.5757], ["Si", 0.6642, 0.8345, 0.5788], ["Si", 0.5, 0.0047, 0.5789], ["Si", 0.6678, 0.3344, 0.5766], ["Si", 0.8337, 0.6677, 0.5784], ["Si", 0.8337, 0.1677, 0.5787], ["C", 0.1662, 0.6689, 0.5664], ["C", 0.3351, 0.003, 0.5639], ["C", 0.1649, 0.1681, 0.5676], ["C", 0.3366, 0.5025, 0.5647], ["C", 0.5002, 0.8367, 0.565], ["C", 0.5002, 0.3323, 0.563], ["C", 0.6675, 0.6691, 0.565], ["C", 0.8296, 0.0002, 0.5649], ["C", 0.6688, 0.1689, 0.5648], ["C", 0.8341, 0.5016, 0.5647], ["C", 0.9984, 0.8346, 0.5649], ["C", 0.0035, 0.3347, 0.5655], ["Si", 0.1663, 0.6673, 0.5257], ["Si", 0.3337, 0.0005, 0.5248], ["Si", 0.1657, 0.1668, 0.5259], ["Si", 0.3334, 0.5001, 0.5247], ["Si", 0.5002, 0.8342, 0.5252], ["Si", 0.5, 0.3327, 0.5241], ["Si", 0.6672, 0.6677, 0.525], ["Si", 0.8324, 0.9997, 0.5253], ["Si", 0.667, 0.1668, 0.5251], ["Si", 0.8338, 0.5005, 0.525], ["Si", 0.9996, 0.8336, 0.5253], ["Si", 0.0008, 0.3333, 0.5254], ["C", 0.1667, 0.5, 0.5118], ["C", 0.3333, 0.8333, 0.5118], ["C", 0.1667, 1.0, 0.5118], ["C", 0.3333, 0.3333, 0.5118], ["C", 0.5, 0.6667, 0.5118], ["C", 0.5, 0.1667, 0.5118], ["C", 0.6667, 0.5, 0.5118], ["C", 0.8333, 0.8333, 0.5118], ["C", 0.6667, 1.0, 0.5118], ["C", 0.8333, 0.3333, 0.5118], ["C", 0.0, 0.6667, 0.5118], ["C", 0.0, 0.1667, 0.5118], ["Si", 0.1667, 0.5, 0.4719], ["Si", 0.3333, 0.8333, 0.4719], ["Si", 0.1667, 1.0, 0.4719], ["Si", 0.3333, 0.3333, 0.4719], ["Si", 0.5, 0.6667, 0.4719], ["Si", 0.5, 0.1667, 0.4719], ["Si", 0.6667, 0.5, 0.4719], ["Si", 0.8333, 0.8333, 0.4719], ["Si", 0.6667, 1.0, 0.4719], ["Si", 0.8333, 0.3333, 0.4719], ["Si", 0.0, 0.6667, 0.4719], ["Si", 0.0, 0.1667, 0.4719], ["C", 0.1667, 0.6667, 0.4586], ["C", 0.3333, 0.0, 0.4586], ["C", 0.1667, 0.1667, 0.4586], ["C", 0.3333, 0.5, 0.4586], ["C", 0.5, 0.8333, 0.4586], ["C", 0.5, 0.3333, 0.4586], ["C", 0.6667, 0.6667, 0.4586], ["C", 0.8333, 0.0, 0.4586], ["C", 0.6667, 0.1667, 0.4586], ["C", 0.8333, 0.5, 0.4586], ["C", 0.0, 0.8333, 0.4586], ["C", 0.0, 0.3333, 0.4586], ["Si", 0.1667, 0.6667, 0.4187], ["Si", 0.3333, 0.0, 0.4187], ["Si", 0.1667, 0.1667, 0.4187], ["Si", 0.3333, 0.5, 0.4187], ["Si", 0.5, 0.8333, 0.4187], ["Si", 0.5, 0.3333, 0.4187], ["Si", 0.6667, 0.6667, 0.4187], ["Si", 0.8333, 0.0, 0.4187], ["Si", 0.6667, 0.1667, 0.4187], ["Si", 0.8333, 0.5, 0.4187], ["Si", 0.0, 0.8333, 0.4187], ["Si", 0.0, 0.3333, 0.4187], ["C", 1.0, 0.5, 0.4056], ["C", 0.1667, 0.8333, 0.4056], ["C", 0.0, 0.0, 0.4056], ["C", 0.1667, 0.3333, 0.4056], ["C", 0.3333, 0.6667, 0.4056], ["C", 0.3333, 0.1667, 0.4056], ["C", 0.5, 0.5, 0.4056], ["C", 0.6667, 0.8333, 0.4056], ["C", 0.5, 1.0, 0.4056], ["C", 0.6667, 0.3333, 0.4056], ["C", 0.8333, 0.6667, 0.4056], ["C", 0.8333, 0.1667, 0.4056], ["Si", 1.0, 0.5, 0.3656], ["Si", 0.1667, 0.8333, 0.3656], ["Si", 0.0, 0.0, 0.3656], ["Si", 0.1667, 0.3333, 0.3656], ["Si", 0.3333, 0.6667, 0.3656], ["Si", 0.3333, 0.1667, 0.3656], ["Si", 0.5, 0.5, 0.3656], ["Si", 0.6667, 0.8333, 0.3656], ["Si", 0.5, 1.0, 0.3656], ["Si", 0.6667, 0.3333, 0.3656], ["Si", 0.8333, 0.6667, 0.3656], ["Si", 0.8333, 0.1667, 0.3656], ["C", 0.1667, 0.6667, 0.3523], ["C", 0.3333, 0.0, 0.3523], ["C", 0.1667, 0.1667, 0.3523], ["C", 0.3333, 0.5, 0.3523], ["C", 0.5, 0.8333, 0.3523], ["C", 0.5, 0.3333, 0.3523], ["C", 0.6667, 0.6667, 0.3523], ["C", 0.8333, 0.0, 0.3523], ["C", 0.6667, 0.1667, 0.3523], ["C", 0.8333, 0.5, 0.3523], ["C", 0.0, 0.8333, 0.3523], ["C", 0.0, 0.3333, 0.3523], ["H", 0.1667, 0.6667, 0.3298], ["H", 0.3333, 0.0, 0.3298], ["H", 0.1667, 0.1667, 0.3298], ["H", 0.3333, 0.5, 0.3298], ["H", 0.5, 0.8333, 0.3298], ["H", 0.5, 0.3333, 0.3298], ["H", 0.6667, 0.6667, 0.3298], ["H", 0.8333, 0.0, 0.3298], ["H", 0.6667, 0.1667, 0.3298], ["H", 0.8333, 0.5, 0.3298], ["H", 0.0, 0.8333, 0.3298], ["H", 0.0, 0.3333, 0.3298], ["Si", 0.0011, 0.5007, 0.0002], ["Si", 0.1663, 0.8342, 0.0004], ["Si", 0.9927, 0.9985, 0.9999], ["Si", 0.1686, 0.3339, 0.9989], ["Si", 0.3327, 0.6703, 0.998], ["Si", 0.3302, 0.1657, 1.0], ["Si", 0.4971, 0.5033, 0.0028], ["Si", 0.6688, 0.8328, 0.0006], ["Si", 0.5038, 0.003, 0.9988], ["Si", 0.6656, 0.3468, 0.9979], ["Si", 0.8373, 0.6742, 0.0018], ["Si", 0.8371, 0.1734, 0.9994], ["C", 0.1663, 0.6685, 0.0132], ["C", 0.3352, 0.0003, 0.0126], ["C", 0.1628, 0.1652, 0.0128], ["C", 0.3304, 0.5029, 0.0132], ["C", 0.5021, 0.8352, 0.0125], ["C", 0.4974, 0.3342, 0.0134], ["C", 0.6683, 0.6685, 0.0145], ["C", 0.8311, 0.0032, 0.0135], ["C", 0.6682, 0.1756, 0.011], ["C", 0.8346, 0.5044, 0.0129], ["C", 0.0028, 0.8385, 0.0142], ["C", 0.003, 0.3357, 0.0131], ["Si", 0.1668, 0.667, 0.0529], ["Si", 0.3338, 0.9998, 0.0528], ["Si", 0.1656, 0.1663, 0.0528], ["Si", 0.332, 0.5006, 0.053], ["Si", 0.5002, 0.8335, 0.0526], ["Si", 0.4997, 0.3328, 0.0532], ["Si", 0.667, 0.6672, 0.0538], ["Si", 0.833, 0.0009, 0.0531], ["Si", 0.6668, 0.1686, 0.0521], ["Si", 0.8333, 0.5003, 0.053], ["Si", 0.001, 0.8345, 0.0536], ["Si", 0.0008, 0.3336, 0.0529], ["C", 0.1667, 0.5, 0.0663], ["C", 0.3333, 0.8333, 0.0663], ["C", 0.1667, 1.0, 0.0663], ["C", 0.3333, 0.3333, 0.0663], ["C", 0.5, 0.6667, 0.0663], ["C", 0.5, 0.1667, 0.0663], ["C", 0.6667, 0.5, 0.0663], ["C", 0.8333, 0.8333, 0.0663], ["C", 0.6667, 1.0, 0.0663], ["C", 0.8333, 0.3333, 0.0663], ["C", 0.0, 0.6667, 0.0663], ["C", 0.0, 0.1667, 0.0663], ["Si", 0.1667, 0.5, 0.1062], ["Si", 0.3333, 0.8333, 0.1062], ["Si", 0.1667, 1.0, 0.1062], ["Si", 0.3333, 0.3333, 0.1062], ["Si", 0.5, 0.6667, 0.1062], ["Si", 0.5, 0.1667, 0.1062], ["Si", 0.6667, 0.5, 0.1062], ["Si", 0.8333, 0.8333, 0.1062], ["Si", 0.6667, 1.0, 0.1062], ["Si", 0.8333, 0.3333, 0.1062], ["Si", 0.0, 0.6667, 0.1062], ["Si", 0.0, 0.1667, 0.1062], ["C", 0.1667, 0.6667, 0.1195], ["C", 0.3333, 0.0, 0.1195], ["C", 0.1667, 0.1667, 0.1195], ["C", 0.3333, 0.5, 0.1195], ["C", 0.5, 0.8333, 0.1195], ["C", 0.5, 0.3333, 0.1195], ["C", 0.6667, 0.6667, 0.1195], ["C", 0.8333, 0.0, 0.1195], ["C", 0.6667, 0.1667, 0.1195], ["C", 0.8333, 0.5, 0.1195], ["C", 0.0, 0.8333, 0.1195], ["C", 0.0, 0.3333, 0.1195], ["Si", 0.1667, 0.6667, 0.1594], ["Si", 0.3333, 0.0, 0.1594], ["Si", 0.1667, 0.1667, 0.1594], ["Si", 0.3333, 0.5, 0.1594], ["Si", 0.5, 0.8333, 0.1594], ["Si", 0.5, 0.3333, 0.1594], ["Si", 0.6667, 0.6667, 0.1594], ["Si", 0.8333, 0.0, 0.1594], ["Si", 0.6667, 0.1667, 0.1594], ["Si", 0.8333, 0.5, 0.1594], ["Si", 0.0, 0.8333, 0.1594], ["Si", 0.0, 0.3333, 0.1594], ["C", 1.0, 0.5, 0.1725], ["C", 0.1667, 0.8333, 0.1725], ["C", 0.0, 0.0, 0.1725], ["C", 0.1667, 0.3333, 0.1725], ["C", 0.3333, 0.6667, 0.1725], ["C", 0.3333, 0.1667, 0.1725], ["C", 0.5, 0.5, 0.1725], ["C", 0.6667, 0.8333, 0.1725], ["C", 0.5, 1.0, 0.1725], ["C", 0.6667, 0.3333, 0.1725], ["C", 0.8333, 0.6667, 0.1725], ["C", 0.8333, 0.1667, 0.1725], ["Si", 1.0, 0.5, 0.2125], ["Si", 0.1667, 0.8333, 0.2125], ["Si", 0.0, 0.0, 0.2125], ["Si", 0.1667, 0.3333, 0.2125], ["Si", 0.3333, 0.6667, 0.2125], ["Si", 0.3333, 0.1667, 0.2125], ["Si", 0.5, 0.5, 0.2125], ["Si", 0.6667, 0.8333, 0.2125], ["Si", 0.5, 1.0, 0.2125], ["Si", 0.6667, 0.3333, 0.2125], ["Si", 0.8333, 0.6667, 0.2125], ["Si", 0.8333, 0.1667, 0.2125], ["C", 0.1667, 0.6667, 0.2258], ["C", 0.3333, 0.0, 0.2258], ["C", 0.1667, 0.1667, 0.2258], ["C", 0.3333, 0.5, 0.2258], ["C", 0.5, 0.8333, 0.2258], ["C", 0.5, 0.3333, 0.2258], ["C", 0.6667, 0.6667, 0.2258], ["C", 0.8333, 0.0, 0.2258], ["C", 0.6667, 0.1667, 0.2258], ["C", 0.8333, 0.5, 0.2258], ["C", 0.0, 0.8333, 0.2258], ["C", 0.0, 0.3333, 0.2258], ["H", 0.1667, 0.6667, 0.2483], ["H", 0.3333, 0.0, 0.2483], ["H", 0.1667, 0.1667, 0.2483], ["H", 0.3333, 0.5, 0.2483], ["H", 0.5, 0.8333, 0.2483], ["H", 0.5, 0.3333, 0.2483], ["H", 0.6667, 0.6667, 0.2483], ["H", 0.8333, 0.0, 0.2483], ["H", 0.6667, 0.1667, 0.2483], ["H", 0.8333, 0.5, 0.2483], ["H", 0.0, 0.8333, 0.2483], ["H", 0.0, 0.3333, 0.2483], ["Zn", 0.3011, 0.0023, 0.6461], ["O", 0.0144, 0.0366, 0.706], ["Zn", 0.9906, 0.646, 0.9463], ["O", 0.7366, 0.0672, 0.7668], ["Zn", 0.8258, 0.0155, 0.6381], ["O", 0.372, 0.6963, 0.7991], ["O", 0.3984, 0.8099, 0.8497], ["O", 0.7769, 0.9285, 0.9199], ["O", 0.9955, 0.6336, 0.9071], ["O", 0.2194, 0.3024, 0.8645], ["O", 0.3465, 0.9513, 0.9118], ["O", 0.6537, 0.8284, 0.6139], ["Si", 0.2957, 0.7578, 0.8215], ["O", 0.213, 0.1101, 0.9125], ["O", 0.499, 0.3273, 0.6576], ["Zn", 0.337, 0.8369, 0.9448], ["Zn", 0.6331, 0.6618, 0.636], ["Si", 0.8227, 0.4369, 0.775], ["O", 0.1682, 0.5389, 0.6556], ["Si", 0.7529, 0.5454, 0.8549], ["O", 0.3487, 0.6648, 0.6121], ["O", 0.4548, 0.283, 0.82], ["O", 0.8658, 0.4836, 0.8541], ["O", 0.8212, 0.3348, 0.75], ["O", 0.7265, 0.1221, 0.7122], ["Si", 0.815, 0.8147, 0.9442], ["O", 0.6543, 0.3409, 0.6114], ["Si", 0.5685, 0.4316, 0.8036], ["O", 0.9954, 0.1783, 0.6609], ["O", 0.6637, 0.3914, 0.9634], ["O", 0.0791, 0.365, 0.9062], ["O", 0.1887, 0.7152, 0.6999], ["Si", 0.5246, 0.7762, 0.8602], ["Si", 0.7621, 0.5758, 0.6884], ["O", 0.1599, 0.8311, 0.965], ["O", 0.2402, 0.8819, 0.7407], ["Zn", 0.2903, 0.127, 0.7183], ["O", 0.6613, 0.951, 0.6667], ["O", 0.9952, 0.4921, 0.9658], ["O", 0.8936, 0.6028, 0.764], ["Si", 0.0341, 0.0986, 0.7397], ["O", 0.9809, 0.2178, 0.7394], ["O", 0.4755, 0.6777, 0.8873], ["O", 0.9592, 0.9768, 0.6133], ["Si", 0.0786, 0.2956, 0.8771], ["O", 0.8455, 0.9971, 0.81], ["O", 0.7618, 0.7012, 0.6674], ["Zn", 0.0494, 0.7308, 0.7374], ["O", 0.1318, 0.0228, 0.6587], ["O", 0.5656, 0.7069, 0.8335], ["O", 0.6122, 0.5068, 0.7086], ["Si", 0.2585, 0.0148, 0.8933], ["O", 0.1691, 0.3282, 0.9643], ["Si", 0.5166, 0.6803, 0.8006], ["O", 0.6897, 0.6389, 0.9294], ["O", 0.6005, 0.4489, 0.8711], ["Zn", 0.3726, 0.0829, 0.8191], ["O", 0.1947, 0.3818, 0.6154], ["Zn", 0.8418, 0.8477, 0.6989], ["Zn", 0.9009, 0.141, 0.834], ["Si", 0.9811, 0.4741, 0.8335], ["O", 0.4803, 0.3859, 0.922], ["O", 0.8975, 0.4141, 0.8031], ["O", 0.9789, 0.4746, 0.6128], ["O", 0.1173, 0.8856, 0.8778], ["Zn", 0.3977, 0.3071, 0.8616], ["O", 0.4967, 0.5082, 0.9687], ["Si", 0.1051, 0.1361, 0.6764], ["O", 0.6896, 0.8302, 0.9659], ["O", 0.3891, 0.1163, 0.87], ["O", 0.6948, 0.8587, 0.717], ["O", 0.3629, 0.1874, 0.6119], ["Si", 0.814, 0.1843, 0.7412], ["O", 0.7905, 0.4608, 0.6734], ["Si", 0.973, 0.7579, 0.8938], ["Zn", 0.9915, 0.324, 0.6362], ["Zn", 0.4363, 0.4245, 0.6831], ["O", 0.3182, 0.1573, 0.966], ["O", 0.0341, 0.6984, 0.6554], ["O", 0.1337, 0.6207, 0.8293], ["Zn", 0.004, 0.8437, 0.6349], ["O", 0.4691, 0.8841, 0.7109], ["O", 0.8379, 0.1687, 0.613], ["Si", 0.2912, 0.5339, 0.6353], ["O", 0.4965, 0.011, 0.6125], ["Si", 0.7849, 0.9534, 0.7786], ["O", 0.9326, 0.1221, 0.8765], ["O", 0.8796, 0.6896, 0.713], ["Si", 0.3166, 0.8809, 0.7111], ["O", 0.8262, 0.6626, 0.613], ["O", 0.4255, 0.5604, 0.6547], ["O", 0.7076, 0.5462, 0.8222], ["Si", 0.5067, 0.3301, 0.625], ["O", 0.5102, 0.4781, 0.6106], ["O", 0.9135, 0.96, 0.7584], ["Zn", 0.686, 0.0156, 0.9474], ["O", 0.9503, 0.84, 0.9214], ["O", 0.248, 0.2641, 0.6913], ["Si", 0.5959, 0.4807, 0.9466], ["Si", 0.7751, 0.0213, 0.8929], ["O", 0.6713, 0.9337, 0.8665], ["O", 0.3397, 0.0236, 0.6935], ["Si", 0.1742, 0.6941, 0.6654], ["Zn", 0.5491, 0.5619, 0.897], ["O", 0.8395, 0.7013, 0.8709], ["Zn", 0.8642, 0.5262, 0.6368], ["O", 0.1748, 0.8781, 0.6117], ["O", 0.967, 0.9727, 0.9651], ["O", 0.5117, 0.9982, 0.9641], ["Zn", 0.29, 0.2869, 0.9393], ["O", 0.0059, 0.3428, 0.8473], ["O", 0.8477, 0.1802, 0.9649], ["O", 0.1967, 0.154, 0.7488], ["O", 0.4892, 0.5185, 0.792], ["O", 0.3241, 0.8303, 0.6546], ["Zn", 0.5103, 0.882, 0.6381], ["Zn", 0.0147, 0.3454, 0.9439], ["Zn", 0.721, 0.583, 0.743], ["O", 0.3284, 0.6786, 0.9642], ["O", 0.2872, 0.895, 0.8105], ["O", 0.706, 0.1155, 0.9065], ["O", 0.8479, 0.6952, 0.9673], ["Zn", 0.5313, 0.0937, 0.8944], ["Si", 0.6368, 0.9517, 0.7012], ["O", 0.6481, 0.3947, 0.7776], ["Zn", 0.1424, 0.993, 0.947], ["O", 0.6457, 0.7882, 0.7794]]}, "structure_after_r2scan": {"lattice_angstrom": [[9.228, 5.328, 0.0], [-9.228, 5.328, 0.0], [0.0, 0.0, 47.405]], "sites_fractional": [["Si", 0.9955, 0.495, 0.5791], ["Si", 0.167, 0.8375, 0.5775], ["Si", 0.992, 0.9937, 0.5796], ["Si", 0.1721, 0.34, 0.5791], ["Si", 0.3353, 0.6679, 0.5771], ["Si", 0.3348, 0.1653, 0.5768], ["Si", 0.5026, 0.4968, 0.5755], ["Si", 0.6643, 0.8322, 0.5788], ["Si", 0.4985, 0.0016, 0.5791], ["Si", 0.6676, 0.3329, 0.5767], ["Si", 0.8331, 0.6652, 0.5786], ["Si", 0.8334, 0.1652, 0.579], ["C", 0.1653, 0.6653, 0.5662], ["C", 0.3344, 0.0009, 0.5639], ["C", 0.1649, 0.1666, 0.5674], ["C", 0.3362, 0.5009, 0.5645], ["C", 0.5, 0.8349, 0.5652], ["C", 0.5, 0.3309, 0.563], ["C", 0.667, 0.667, 0.5651], ["C", 0.8302, 0.9984, 0.5651], ["C", 0.6678, 0.1664, 0.5654], ["C", 0.8334, 0.4997, 0.5647], ["C", 0.9976, 0.8321, 0.5646], ["C", 0.0024, 0.3324, 0.5657], ["Si", 0.1659, 0.6662, 0.5255], ["Si", 0.3339, 0.0003, 0.5247], ["Si", 0.1656, 0.1664, 0.5258], ["Si", 0.3334, 0.4998, 0.5247], ["Si", 0.5003, 0.8341, 0.5252], ["Si", 0.5001, 0.3325, 0.524], ["Si", 0.6672, 0.6674, 0.525], ["Si", 0.8324, 0.9995, 0.5254], ["Si", 0.6668, 0.1663, 0.5253], ["Si", 0.8337, 0.5002, 0.525], ["Si", 0.9991, 0.833, 0.5252], ["Si", 0.0005, 0.3329, 0.5255], ["C", 0.1667, 0.5, 0.5118], ["C", 0.3333, 0.8333, 0.5118], ["C", 0.1667, 1.0, 0.5118], ["C", 0.3333, 0.3333, 0.5118], ["C", 0.5, 0.6667, 0.5118], ["C", 0.5, 0.1667, 0.5118], ["C", 0.6667, 0.5, 0.5118], ["C", 0.8333, 0.8333, 0.5118], ["C", 0.6667, 1.0, 0.5118], ["C", 0.8333, 0.3333, 0.5118], ["C", 0.0, 0.6667, 0.5118], ["C", 0.0, 0.1667, 0.5118], ["Si", 0.1667, 0.5, 0.4719], ["Si", 0.3333, 0.8333, 0.4719], ["Si", 0.1667, 1.0, 0.4719], ["Si", 0.3333, 0.3333, 0.4719], ["Si", 0.5, 0.6667, 0.4719], ["Si", 0.5, 0.1667, 0.4719], ["Si", 0.6667, 0.5, 0.4719], ["Si", 0.8333, 0.8333, 0.4719], ["Si", 0.6667, 1.0, 0.4719], ["Si", 0.8333, 0.3333, 0.4719], ["Si", 0.0, 0.6667, 0.4719], ["Si", 0.0, 0.1667, 0.4719], ["C", 0.1667, 0.6667, 0.4586], ["C", 0.3333, 0.0, 0.4586], ["C", 0.1667, 0.1667, 0.4586], ["C", 0.3333, 0.5, 0.4586], ["C", 0.5, 0.8333, 0.4586], ["C", 0.5, 0.3333, 0.4586], ["C", 0.6667, 0.6667, 0.4586], ["C", 0.8333, 0.0, 0.4586], ["C", 0.6667, 0.1667, 0.4586], ["C", 0.8333, 0.5, 0.4586], ["C", 0.0, 0.8333, 0.4586], ["C", 0.0, 0.3333, 0.4586], ["Si", 0.1667, 0.6667, 0.4187], ["Si", 0.3333, 0.0, 0.4187], ["Si", 0.1667, 0.1667, 0.4187], ["Si", 0.3333, 0.5, 0.4187], ["Si", 0.5, 0.8333, 0.4187], ["Si", 0.5, 0.3333, 0.4187], ["Si", 0.6667, 0.6667, 0.4187], ["Si", 0.8333, 0.0, 0.4187], ["Si", 0.6667, 0.1667, 0.4187], ["Si", 0.8333, 0.5, 0.4187], ["Si", 0.0, 0.8333, 0.4187], ["Si", 0.0, 0.3333, 0.4187], ["C", 1.0, 0.5, 0.4056], ["C", 0.1667, 0.8333, 0.4056], ["C", 0.0, 0.0, 0.4056], ["C", 0.1667, 0.3333, 0.4056], ["C", 0.3333, 0.6667, 0.4056], ["C", 0.3333, 0.1667, 0.4056], ["C", 0.5, 0.5, 0.4056], ["C", 0.6667, 0.8333, 0.4056], ["C", 0.5, 1.0, 0.4056], ["C", 0.6667, 0.3333, 0.4056], ["C", 0.8333, 0.6667, 0.4056], ["C", 0.8333, 0.1667, 0.4056], ["Si", 1.0, 0.5, 0.3656], ["Si", 0.1667, 0.8333, 0.3656], ["Si", 0.0, 0.0, 0.3656], ["Si", 0.1667, 0.3333, 0.3656], ["Si", 0.3333, 0.6667, 0.3656], ["Si", 0.3333, 0.1667, 0.3656], ["Si", 0.5, 0.5, 0.3656], ["Si", 0.6667, 0.8333, 0.3656], ["Si", 0.5, 1.0, 0.3656], ["Si", 0.6667, 0.3333, 0.3656], ["Si", 0.8333, 0.6667, 0.3656], ["Si", 0.8333, 0.1667, 0.3656], ["C", 0.1667, 0.6667, 0.3523], ["C", 0.3333, 0.0, 0.3523], ["C", 0.1667, 0.1667, 0.3523], ["C", 0.3333, 0.5, 0.3523], ["C", 0.5, 0.8333, 0.3523], ["C", 0.5, 0.3333, 0.3523], ["C", 0.6667, 0.6667, 0.3523], ["C", 0.8333, 0.0, 0.3523], ["C", 0.6667, 0.1667, 0.3523], ["C", 0.8333, 0.5, 0.3523], ["C", 0.0, 0.8333, 0.3523], ["C", 0.0, 0.3333, 0.3523], ["H", 0.1667, 0.6667, 0.3298], ["H", 0.3333, 0.0, 0.3298], ["H", 0.1667, 0.1667, 0.3298], ["H", 0.3333, 0.5, 0.3298], ["H", 0.5, 0.8333, 0.3298], ["H", 0.5, 0.3333, 0.3298], ["H", 0.6667, 0.6667, 0.3298], ["H", 0.8333, 0.0, 0.3298], ["H", 0.6667, 0.1667, 0.3298], ["H", 0.8333, 0.5, 0.3298], ["H", 0.0, 0.8333, 0.3298], ["H", 0.0, 0.3333, 0.3298], ["Si", 0.0006, 0.4968, 0.0004], ["Si", 0.1657, 0.8308, 0.0007], ["Si", 0.9923, 0.9951, 0.9998], ["Si", 0.1684, 0.3309, 0.9989], ["Si", 0.3324, 0.6664, 0.9983], ["Si", 0.3301, 0.1627, 0.0], ["Si", 0.4967, 0.4997, 0.0028], ["Si", 0.6681, 0.829, 0.0007], ["Si", 0.5036, 0.9999, 0.9987], ["Si", 0.6652, 0.3427, 0.9985], ["Si", 0.8363, 0.6704, 0.0023], ["Si", 0.8364, 0.1701, 0.9992], ["C", 0.1658, 0.6652, 0.0132], ["C", 0.3351, 0.9978, 0.0125], ["C", 0.1627, 0.1625, 0.0127], ["C", 0.3304, 0.4998, 0.0132], ["C", 0.5018, 0.8325, 0.0125], ["C", 0.4968, 0.3312, 0.0136], ["C", 0.6672, 0.665, 0.0146], ["C", 0.8307, 0.0003, 0.0132], ["C", 0.6679, 0.1724, 0.011], ["C", 0.8345, 0.5012, 0.013], ["C", 0.0022, 0.8357, 0.0142], ["C", 0.0024, 0.3323, 0.013], ["Si", 0.1666, 0.6663, 0.0529], ["Si", 0.3338, 0.9993, 0.0527], ["Si", 0.1654, 0.1657, 0.0527], ["Si", 0.332, 0.4999, 0.053], ["Si", 0.5002, 0.833, 0.0526], ["Si", 0.4994, 0.3322, 0.0532], ["Si", 0.6667, 0.6666, 0.0538], ["Si", 0.833, 0.0004, 0.053], ["Si", 0.6667, 0.168, 0.0521], ["Si", 0.8334, 0.4999, 0.053], ["Si", 0.0009, 0.8342, 0.0536], ["Si", 0.0008, 0.333, 0.0529], ["C", 0.1667, 0.5, 0.0663], ["C", 0.3333, 0.8333, 0.0663], ["C", 0.1667, 1.0, 0.0663], ["C", 0.3333, 0.3333, 0.0663], ["C", 0.5, 0.6667, 0.0663], ["C", 0.5, 0.1667, 0.0663], ["C", 0.6667, 0.5, 0.0663], ["C", 0.8333, 0.8333, 0.0663], ["C", 0.6667, 1.0, 0.0663], ["C", 0.8333, 0.3333, 0.0663], ["C", 0.0, 0.6667, 0.0663], ["C", 0.0, 0.1667, 0.0663], ["Si", 0.1667, 0.5, 0.1062], ["Si", 0.3333, 0.8333, 0.1062], ["Si", 0.1667, 1.0, 0.1062], ["Si", 0.3333, 0.3333, 0.1062], ["Si", 0.5, 0.6667, 0.1062], ["Si", 0.5, 0.1667, 0.1062], ["Si", 0.6667, 0.5, 0.1062], ["Si", 0.8333, 0.8333, 0.1062], ["Si", 0.6667, 1.0, 0.1062], ["Si", 0.8333, 0.3333, 0.1062], ["Si", 0.0, 0.6667, 0.1062], ["Si", 0.0, 0.1667, 0.1062], ["C", 0.1667, 0.6667, 0.1195], ["C", 0.3333, 0.0, 0.1195], ["C", 0.1667, 0.1667, 0.1195], ["C", 0.3333, 0.5, 0.1195], ["C", 0.5, 0.8333, 0.1195], ["C", 0.5, 0.3333, 0.1195], ["C", 0.6667, 0.6667, 0.1195], ["C", 0.8333, 0.0, 0.1195], ["C", 0.6667, 0.1667, 0.1195], ["C", 0.8333, 0.5, 0.1195], ["C", 0.0, 0.8333, 0.1195], ["C", 0.0, 0.3333, 0.1195], ["Si", 0.1667, 0.6667, 0.1594], ["Si", 0.3333, 0.0, 0.1594], ["Si", 0.1667, 0.1667, 0.1594], ["Si", 0.3333, 0.5, 0.1594], ["Si", 0.5, 0.8333, 0.1594], ["Si", 0.5, 0.3333, 0.1594], ["Si", 0.6667, 0.6667, 0.1594], ["Si", 0.8333, 0.0, 0.1594], ["Si", 0.6667, 0.1667, 0.1594], ["Si", 0.8333, 0.5, 0.1594], ["Si", 0.0, 0.8333, 0.1594], ["Si", 0.0, 0.3333, 0.1594], ["C", 1.0, 0.5, 0.1725], ["C", 0.1667, 0.8333, 0.1725], ["C", 0.0, 0.0, 0.1725], ["C", 0.1667, 0.3333, 0.1725], ["C", 0.3333, 0.6667, 0.1725], ["C", 0.3333, 0.1667, 0.1725], ["C", 0.5, 0.5, 0.1725], ["C", 0.6667, 0.8333, 0.1725], ["C", 0.5, 1.0, 0.1725], ["C", 0.6667, 0.3333, 0.1725], ["C", 0.8333, 0.6667, 0.1725], ["C", 0.8333, 0.1667, 0.1725], ["Si", 1.0, 0.5, 0.2125], ["Si", 0.1667, 0.8333, 0.2125], ["Si", 0.0, 0.0, 0.2125], ["Si", 0.1667, 0.3333, 0.2125], ["Si", 0.3333, 0.6667, 0.2125], ["Si", 0.3333, 0.1667, 0.2125], ["Si", 0.5, 0.5, 0.2125], ["Si", 0.6667, 0.8333, 0.2125], ["Si", 0.5, 1.0, 0.2125], ["Si", 0.6667, 0.3333, 0.2125], ["Si", 0.8333, 0.6667, 0.2125], ["Si", 0.8333, 0.1667, 0.2125], ["C", 0.1667, 0.6667, 0.2258], ["C", 0.3333, 0.0, 0.2258], ["C", 0.1667, 0.1667, 0.2258], ["C", 0.3333, 0.5, 0.2258], ["C", 0.5, 0.8333, 0.2258], ["C", 0.5, 0.3333, 0.2258], ["C", 0.6667, 0.6667, 0.2258], ["C", 0.8333, 0.0, 0.2258], ["C", 0.6667, 0.1667, 0.2258], ["C", 0.8333, 0.5, 0.2258], ["C", 0.0, 0.8333, 0.2258], ["C", 0.0, 0.3333, 0.2258], ["H", 0.1667, 0.6667, 0.2483], ["H", 0.3333, 0.0, 0.2483], ["H", 0.1667, 0.1667, 0.2483], ["H", 0.3333, 0.5, 0.2483], ["H", 0.5, 0.8333, 0.2483], ["H", 0.5, 0.3333, 0.2483], ["H", 0.6667, 0.6667, 0.2483], ["H", 0.8333, 0.0, 0.2483], ["H", 0.6667, 0.1667, 0.2483], ["H", 0.8333, 0.5, 0.2483], ["H", 0.0, 0.8333, 0.2483], ["H", 0.0, 0.3333, 0.2483], ["Zn", 0.3106, 0.9922, 0.639], ["O", 0.0171, 0.0251, 0.7045], ["Zn", 0.9863, 0.6381, 0.9473], ["O", 0.7345, 0.0354, 0.7672], ["Zn", 0.8279, 0.0077, 0.6376], ["O", 0.3843, 0.6781, 0.7963], ["O", 0.4005, 0.778, 0.8477], ["O", 0.7753, 0.9128, 0.9198], ["O", 0.99, 0.6148, 0.9082], ["O", 0.2178, 0.2782, 0.8651], ["O", 0.3428, 0.9292, 0.9111], ["O", 0.6554, 0.8257, 0.6141], ["Si", 0.3013, 0.7326, 0.8191], ["O", 0.2146, 0.0935, 0.9122], ["O", 0.5024, 0.3292, 0.6575], ["Zn", 0.3356, 0.8286, 0.9459], ["Zn", 0.6363, 0.6565, 0.6358], ["Si", 0.809, 0.4043, 0.7747], ["O", 0.1666, 0.5334, 0.6548], ["Si", 0.756, 0.5157, 0.855], ["O", 0.3496, 0.6622, 0.6119], ["O", 0.44, 0.2574, 0.8219], ["O", 0.8788, 0.4683, 0.8522], ["O", 0.8065, 0.3011, 0.7495], ["O", 0.7167, 0.0819, 0.7132], ["Si", 0.8144, 0.8052, 0.9445], ["O", 0.6533, 0.338, 0.6116], ["Si", 0.5624, 0.3972, 0.8044], ["O", 0.0043, 0.1687, 0.6599], ["O", 0.6623, 0.3845, 0.9639], ["O", 0.0733, 0.3425, 0.9059], ["O", 0.1854, 0.696, 0.6997], ["Si", 0.5298, 0.7496, 0.8577], ["Si", 0.7541, 0.56, 0.6911], ["O", 0.1589, 0.8251, 0.9652], ["O", 0.2282, 0.8142, 0.7465], ["Zn", 0.3009, 0.1225, 0.7188], ["O", 0.6561, 0.9195, 0.6678], ["O", 0.9942, 0.4852, 0.9659], ["O", 0.8785, 0.5694, 0.7661], ["Si", 0.0356, 0.0819, 0.7386], ["O", 0.9747, 0.1942, 0.7393], ["O", 0.478, 0.6397, 0.883], ["O", 0.9635, 0.9721, 0.6134], ["Si", 0.0769, 0.2745, 0.8769], ["O", 0.8457, 0.9642, 0.8098], ["O", 0.7587, 0.6835, 0.6678], ["Zn", 0.0302, 0.6924, 0.7416], ["O", 0.148, 0.0154, 0.6584], ["O", 0.5821, 0.6957, 0.8302], ["O", 0.6006, 0.5019, 0.7094], ["Si", 0.2526, 0.992, 0.8932], ["O", 0.1679, 0.3231, 0.9641], ["Si", 0.5225, 0.6529, 0.7985], ["O", 0.6894, 0.6272, 0.9297], ["O", 0.6096, 0.411, 0.8726], ["Zn", 0.367, 0.0556, 0.8233], ["O", 0.1951, 0.3787, 0.615], ["Zn", 0.8579, 0.8419, 0.6941], ["Zn", 0.9077, 0.1117, 0.8335], ["Si", 0.9849, 0.4475, 0.8307], ["O", 0.4783, 0.3742, 0.9222], ["O", 0.8959, 0.3795, 0.8015], ["O", 0.9733, 0.4686, 0.6131], ["O", 0.1108, 0.8638, 0.8777], ["Zn", 0.3996, 0.2893, 0.8632], ["O", 0.4946, 0.5008, 0.9686], ["Si", 0.1149, 0.1268, 0.6754], ["O", 0.6889, 0.8236, 0.9659], ["O", 0.3815, 0.0889, 0.8692], ["O", 0.6968, 0.8235, 0.7166], ["O", 0.3633, 0.1843, 0.6118], ["Si", 0.8061, 0.1552, 0.7416], ["O", 0.7904, 0.4508, 0.6758], ["Si", 0.9675, 0.7377, 0.8944], ["Zn", 0.9945, 0.319, 0.6359], ["Zn", 0.4348, 0.4228, 0.683], ["O", 0.3178, 0.1523, 0.9659], ["O", 0.0334, 0.693, 0.6557], ["O", 0.1406, 0.5901, 0.8254], ["Zn", 0.0072, 0.8372, 0.6345], ["O", 0.461, 0.8366, 0.7135], ["O", 0.8378, 0.163, 0.6135], ["Si", 0.2909, 0.5304, 0.6348], ["O", 0.49, 0.0029, 0.6132], ["Si", 0.7913, 0.928, 0.7781], ["O", 0.9307, 0.1001, 0.876], ["O", 0.8691, 0.6794, 0.7152], ["Si", 0.3106, 0.8438, 0.7166], ["O", 0.8258, 0.6587, 0.6133], ["O", 0.4244, 0.557, 0.6545], ["O", 0.6979, 0.5157, 0.8234], ["Si", 0.5066, 0.3286, 0.6249], ["O", 0.5085, 0.4749, 0.6105], ["O", 0.9173, 0.9384, 0.7568], ["Zn", 0.6866, 0.0072, 0.9475], ["O", 0.9473, 0.8256, 0.9211], ["O", 0.2539, 0.2521, 0.6918], ["Si", 0.5925, 0.4702, 0.9469], ["Si", 0.7725, 0.0001, 0.8923], ["O", 0.6707, 0.9076, 0.8661], ["O", 0.3495, 0.9988, 0.7032], ["Si", 0.1744, 0.6895, 0.6657], ["Zn", 0.569, 0.5446, 0.8955], ["O", 0.8336, 0.673, 0.8711], ["Zn", 0.8605, 0.5194, 0.6385], ["O", 0.1701, 0.8625, 0.6107], ["O", 0.9666, 0.9663, 0.9647], ["O", 0.512, 0.9931, 0.9639], ["Zn", 0.2884, 0.2801, 0.9395], ["O", 0.0075, 0.3166, 0.846], ["O", 0.846, 0.1743, 0.9645], ["O", 0.1966, 0.1405, 0.7484], ["O", 0.4907, 0.4899, 0.791], ["O", 0.325, 0.8263, 0.6549], ["Zn", 0.5096, 0.8705, 0.6383], ["Zn", 0.0143, 0.3404, 0.9438], ["Zn", 0.6924, 0.6601, 0.7384], ["O", 0.3287, 0.6707, 0.9645], ["O", 0.2941, 0.8736, 0.8104], ["O", 0.7017, 0.0943, 0.9049], ["O", 0.8472, 0.6901, 0.9676], ["Zn", 0.5255, 0.0681, 0.8934], ["Si", 0.6262, 0.913, 0.7022], ["O", 0.6358, 0.339, 0.7821], ["Zn", 0.1431, 0.9865, 0.9475], ["O", 0.6568, 0.7537, 0.7757]]}, "definitions": "The barrier for holes is the channel's valence edge less the insulator's, and that for electrons is the insulator's conduction edge less the channel's. By our own rule, the glass's valence edge passes over one filled level for every 20 anions, which in oxides usually puts it 0.2 to 0.7 eV under the highest, and with nitrogen can put it further. Its conduction edge passes over up to as many empty levels that are spread over fewer than ten atoms.", "run_times": ["r²SCAN and HSE06 on the channel's crystal (8 atoms): 8 s on 16 vCPUs (Intel Xeon).", "melt, quench and vibrations of the glass with PET-MAD, 6 runs (125 atoms): 3,108 to 3,259 s each on 4 vCPUs (AMD EPYC).", "r²SCAN relaxation of the glass in the DFT code, 6 runs (125 atoms): 172 to 608 s each on 16 vCPUs (AMD EPYC, Intel Xeon).", "levels of the glass in the DFT code, once with HSE06 and twice with dielectric-dependent PBE0, 6 runs (125 atoms): 510 to 662 s each on 16 vCPUs (AMD EPYC, Intel Xeon).", "melt and quench of the insulator on the channel with PET-MAD, 10 runs (295 atoms): 763 to 2,133 s each on 16 vCPUs (AMD EPYC, Intel Xeon).", "r²SCAN relaxation of the stack in the DFT code, 10 runs (391 atoms): 216 to 434 s each on 16 vCPUs (Intel Xeon)."]}